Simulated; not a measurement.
{"formula": "AcCrUO6", "space_group": "P-31c", "property": "refractive index and optical absorption", "method": {"name": "r²SCAN+U by independent particles, moved to HSE06's gap, without excitons, local fields, phonons or spin–orbit coupling", "program": "dft", "known_error": "We have no test on magnets, and in our tests on 54 other crystals with direct gaps over 1.2 eV, it missed the refractive index measured below the gap by 3% on average."}, "notes": ["Spin–orbit coupling, which is left out, narrows the band gap by an estimated 0.23 eV, and may move the onsets by as much.", "The onsets share the error of HSE06's gap. In our tests on 44 magnetic insulators of 3d metals, HSE06 missed the measured gap, mostly an edge of absorption, by 0.7 eV on average, and was usually too wide.", "The remaining notes are on the crystal's structure and ground state.", "In our tests on oxides, the gap in r²SCAN with a U missed measured ones by 0.5 eV on average, and was about as often too wide as too narrow.", "With spin–orbit coupling a gap in r²SCAN+U is usually too narrow, so it needn't be nearer the real one than the gap without.", "r²SCAN+U can choose the wrong magnetic order, or give one to a crystal that really has none."], "caution": "The crystal's structure or ground state is in some doubt; see the notes after the results.", "values": {"refractive_index_at_long_wavelengths": 2.04, "electronic_permittivity": 4.17, "refractive_index_at_589_nm": 2.1, "refractive_index_at_589_nm_by_polarisation": {"across c": 2.14, "along c": 2.01}, "birefringence_at_long_wavelengths": 0.115, "birefringence_at_589_nm": 0.132, "abbe_number": 26, "onset_of_direct_absorption_at_1_per_μm_eV": 3.41, "onset_above_band_gap_eV": 0.25, "onset_of_direct_absorption_at_10_per_μm_eV": 4.08, "direct_absorption_at_589_nm_per_μm": 0, "efficiency_of_an_ideal_solar_cell_0.5_μm_thick_by_direct_absorption_percent": 1.5}, "structure": {"cell": {"a": 5.394, "c": 10.774}, "sites": [["Cr", "2c", "1/3", "2/3", 0.25], ["Ac", "2b", 0, 0, 0], ["U", "2d", "2/3", "1/3", 0.25], ["O", "12i", 0.0116, 0.3738, 0.1466]], "relaxed_in": "r²SCAN+U (U = 1 eV on Cr and 1 eV on uranium)", "starting_structure": "a calculated one from the Alexandria database"}, "ground_state": {"method": "r²SCAN+U", "program": "dft", "energy_above_hull_meV_per_atom": 8, "magnetic_order": "antiferromagnetic", "kind_of_order_is_decided_in_this_method": false}, "notes_on_the_results": {"notes": ["Every transition is moved up by 1.50 eV, which makes the least direct gap 3.16 eV, as in HSE06. That is also its band gap.", "The transition across r²SCAN+U's least direct gap, at Γ, is forbidden or nearly so: its Kane energy 2|p|²/m is under 0.01 eV. No transition at that point up to 3.0 eV higher has a mean Kane energy of 1 eV.", "The polarisations' onsets lie close together: their spread, from where one reaches 1 per μm to where all do, is 0.01 eV.", "Up to 10 eV, the mean ε₂, smoothed by 0.1 eV, has 5 peaks, of which the lowest in energy and the most prominent are 0.93 at 4.1 eV, 3.0 at 5.1 eV, 3.3 at 5.8 eV and 5.0 at 7.0 eV.", "Sunlight (AM1.5G) offers 1.2 mA/cm² above the band gap of 3.16 eV, of which a film 500 nm thick on a mirror, with no reflection at its front, absorbs 0.6. With only the radiative loss of a perfect absorber with that gap, a film's efficiency would be 1.5%.", "In a magnet one shift for all transitions is crude, and those within an ion's own shell, which colour many such crystals, are missing. If p, d or f levels of uranium form a band edge, spin–orbit coupling mixes them, which can brighten a weak or forbidden transition, though not one that parity forbids. r²SCAN+U misplaces the f levels of uranium, so the transitions from or to them are unreliable.", "The remaining notes are on the crystal's structure and ground state.", "The magnetic order is undecided, since the lowest states are too close to rank with confidence.", "The gap depends on the order: in r²SCAN+U and on the same k-points, another state, with a net moment of 3.0 μB per formula unit, has a gap that is 0.21 eV narrower."]}, "run_times": {"this_property": ["HSE06 single point (18 atoms, 32 k-points, spin-polarised): 4.7 min on 16 vCPUs (Intel Xeon).", "r²SCAN+U single point with independent-particle optics, 2 runs (18 atoms, 196 k-points, spin-polarised): 68 s (1 k-point for the optics, 85 empty bands) and 23 min (115 empty bands, k·p interpolation between the k-points) on 16 vCPUs (Intel Xeon).", "Together these used 7.8 vCPU-hours."]}}